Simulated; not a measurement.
{"formula": "Ba3LuCrS6", "space_group": "R-3c", "property": "band gap", "method": {"name": "HSE06, without phonons or spin–orbit coupling", "program": "dft", "known_error": "In our tests on 44 magnetic insulators of 3d metals, HSE06 missed the measured gap, mostly an edge of absorption, by 0.7 eV on average, and was usually too wide."}, "notes": ["HSE06 can open a false gap in a magnetic chalcogenide, pnictide or intermetallic compound of V, Cr, Fe, Co or Ni that is really a metal, or make a real gap far too wide: in one of our tests three times the measured one.", "Excitations within a partly filled d shell can absorb light far below this gap.", "The remaining notes are on the crystal's structure and ground state.", "r²SCAN+rVV10 can choose the wrong magnetic order, or give one to a crystal that really has none."], "values": {"band_gap_eV": 2.93, "gap_type": "direct", "valence_top_at": "Γ", "conduction_bottom_at": "Γ", "least_direct_gap_eV": 2.93}, "structure": {"cell": {"a": 11.931, "c": 13.345}, "sites": [["Ba", "18e", 0.3765, 0, 0.25], ["Lu", "6a", 0, 0, 0.25], ["Cr", "6b", 0, 0, 0], ["S", "36f", 0.0245, 0.1742, 0.3871]], "relaxed_in": "r²SCAN+rVV10", "starting_structure": "a guess, made by putting other elements into another crystal's structure, and relaxing or resizing it with learned potentials"}, "ground_state": {"method": "r²SCAN+rVV10", "program": "dft", "energy_above_hull_meV_per_atom": 0, "band_gap_eV": 2.26, "magnetic_order": "antiferromagnetic"}, "run_times": {"this_property": ["HSE06 single point with band energies (22 atoms, 3×3×3 k-mesh, bands at 4 k-points, spin-polarised): 2.8 min on 16 vCPUs (Intel Xeon)."]}}